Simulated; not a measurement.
{"formula": "In(NO3)3", "space_group": "Cc", "property": "orbital make-up of the electronic states", "method": {"name": "r²SCAN, with Löwdin's projections of the states", "program": "our DFT code", "known_error": "In our tests on 61 crystals, our DFT code and VASP agreed within 0.05 eV on a centre and 1 point on a share nine times in ten, but another choice of orbitals often changes a share by 10 to 60% of itself, and typically moves a centre by 0.1 eV, or by 0.3 for an early metal's d and 0.7 for a metal's p."}, "notes": ["Our DFT code projects the states on free atoms' orbitals, made orthogonal by Löwdin's method, and our own script averages over energy, so counts and shares are approximate.", "A shell's centre is the mean energy of the middle 80% of its filled states, over all its element's atoms, and its marks are the means around their 10% and 90% points. Its count includes its share of the bonds, so a formally empty shell has one too.", "Energies are from the valence-band top, and states are counted down to −12 eV, or −17 for In 5s. A shell may have gaps between its marks, so its centre is a mean and needn't be a level. Weight in a distant band can pull a mark far out, and the centre too.", "The shares of the highest filled and the lowest empty state are means over any states that are degenerate with them. Those within 0.3 eV can differ, since a flatter band nearby can outweigh that state.", "The rest of the states lies in shells that aren't named, such as most elements' outer s, or in no orbital, as between the atoms.", "These states are calculated without spin–orbit coupling, which would split In 5p.", "The remaining notes are on the crystal's structure and ground state.", "The gap in r²SCAN is typically 20 to 30% too narrow, by our tests."], "caution": "Some of these results are doubtful; see the notes after them.", "values": {"filled_shells": {"In 5s": {"electrons_per_atom": 0.6, "centre_eV": -6.76, "lower_mark_eV": -10.9, "upper_mark_eV": -3.6}, "In 5p": {"electrons_per_atom": 0.8, "centre_eV": -6.77, "lower_mark_eV": -10.4, "upper_mark_eV": -2.4}, "N 2p": {"electrons_per_atom": 1.8, "centre_eV": -7.75, "lower_mark_eV": -8.2, "upper_mark_eV": -7.1}, "O 2p": {"electrons_per_atom": 4.4, "centre_eV": -3.23, "lower_mark_eV": -8.3, "upper_mark_eV": -0.6}}, "shares_within_0.3_eV_of_the_valence_band_top_percent": {"O 2p": 99, "the rest": 1}, "shares_within_0.3_eV_of_the_conduction_band_bottom_percent": {"O 2p": 53, "N 2p": 36, "In 5s": 5, "In 5p": 2, "the rest": 4}, "shares_of_the_highest_filled_state_percent": {"O 2p": 99, "the rest": 1}, "shares_of_the_lowest_empty_state_percent": {"O 2p": 56, "N 2p": 37, "In 5s": 3, "the rest": 4}}, "structure": {"cell": {"a": 13.713, "b": 7.641, "c": 8.842, "beta": 122.23}, "sites": [["In", "4a", 0, 0.2292, 0], ["N", "4a", 0.0294, 0.4918, 0.7616], ["N", "4a", 0.2309, 0.162, 0.1845], ["N", "4a", 0.4321, 0.4388, 0.6996], ["O", "4a", 0.0424, 0.3321, 0.8116], ["O", "4a", 0.0559, 0.3864, 0.3635], ["O", "4a", 0.1615, 0.0593, 0.0649], ["O", "4a", 0.1908, 0.2958, 0.2156], ["O", "4a", 0.3361, 0.1312, 0.2678], ["O", "4a", 0.3648, 0.3312, 0.5858], ["O", "4a", 0.4074, 0.5103, 0.8023], ["O", "4a", 0.4879, 0.0118, 0.5952], ["O", "4a", 0.5246, 0.4723, 0.7075]], "relaxed_in": "r²SCAN", "starting_structure": "a calculated one from the Alexandria database"}, "ground_state": {"method": "r²SCAN", "program": "our DFT code", "energy_above_hull_meV_per_atom": 0, "magnetic_order": "none"}, "notes_on_the_results": {"notes": ["What a shell has below the lowest energy that is counted, as in the 2s bands of N, O and F, is left out, so its count can be short. That limit may run through a band here, so the marks and centres of In 5p may depend on it.", "The remaining notes are on the crystal's structure and ground state.", "The crystal's relaxation moved far from the starting structure."]}, "run_times": {"this_property": ["Our DFT code, r²SCAN single point with density of states (26 atoms, 5×5×5 k-mesh, 10×10×10 k-mesh for the density of states): 2.7 min on 16 vCPUs (AMD EPYC)."]}}